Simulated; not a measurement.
{"formula": "CoPd", "space_group": "Pmma", "property": "electric field gradients and quadrupole couplings", "method": {"name": "r²SCAN", "program": "our DFT code", "known_error": "In our tests on 74 crystals, none a known magnet or with a U, 83 quadrupole couplings lay typically 10% from the measured ones, but small ones can be far off, and in four salts with nearly degenerate d orbitals Fe's Mössbauer splittings were mostly 1.6 to 3 times too large."}, "notes": ["The gradients are for atoms at rest. Vzz is the tensor's principal value of largest size. A coupling is the size of eQVzz/h, for the isotope's tabulated quadrupole moment Q (Stone, IAEA, INDC(NDS)-0833, 2021).", "The gradient at Pd is what is left of large parts that cancel. In our repeats of gradients over 0.3 × 10²¹ V/m² that passed our other checks, our DFT code's and VASP's sizes differed by over a quarter at 3 of 36 sites of Pd and 12 of 55 of Pt.", "The gradients are those of the magnetic state, whose order, uneven filling of the orbitals or slight distortion can give a site a gradient or an asymmetry that the structure's symmetry forbids. Where it makes a site's atoms differ, the largest is given. An NQR line leaves out the hyperfine field of that order, which would split it.", "The remaining notes are on the crystal's structure and ground state.", "r²SCAN puts the magnetic metals Cr, Fe and Co too low in energy beside many of their compounds, so one that has been made can seem unstable, most of all where that element is among its competing phases.", "r²SCAN can give a metal moments that are too large, or that the real one lacks, and can choose the wrong order."], "caution": "Some of these results are doubtful; see the notes after them.", "values": {"sites": {"Co": {"Vzz_1e21_V_per_m2": -0.21, "asymmetry": 0.05, "Vzz_axis": "along a", "isotope": "59Co", "quadrupole_coupling_size_MHz": 2.17, "highest_NQR_line_MHz": 0.464}, "Pd": {"Vzz_1e21_V_per_m2": 0.54, "asymmetry": 0.74, "isotope": "105Pd", "quadrupole_coupling_size_MHz": 8.68, "highest_NQR_line_MHz": 2.4}}}, "structure": {"cell": {"a": 4.269, "b": 2.648, "c": 4.648}, "sites": [["Co", "2e", 0.25, 0, 0.1557], ["Pd", "2f", 0.25, 0.5, 0.6732]], "relaxed_in": "r²SCAN", "starting_structure": "a calculated one from the Open Quantum Materials Database"}, "ground_state": {"method": "r²SCAN", "program": "our DFT code", "energy_above_hull_meV_per_atom": 56, "magnetic_order": "ferromagnetic"}, "notes_on_the_results": {"notes": ["At Co, a coarser mesh of k-points changes the gradient by 6%.", "By Löwdin's projections, Co's d orbitals hold 7.63 electrons, and dxy + dx²−y² − (dxz + dyz)/2 − dz² is +0.01, with z along the axis of Vzz. These counts move charge from anions to cations, so they compare only between sites with like neighbours, and to about 0.03 electron. A positive imbalance makes Vzz more positive, but uneven p orbitals, which aren't counted, often outweigh it.", "At Pd, a coarser mesh of k-points may change the gradient by up to a quarter, or by 0.04 × 10²¹ V/m² where it is small."]}, "run_times": {"this_property": ["Our DFT code, r²SCAN single point with electric field gradients, 2 runs (4 atoms, spin-polarised): 44 s (7,436 k-points) and 2.3 min (18,360 k-points) on 16 vCPUs (AMD EPYC).", "Our DFT code, r²SCAN single point (4 atoms, 3,960 k-points, spin-polarised): 38 s on 16 vCPUs (AMD EPYC).", "Together these used 58 vCPU-minutes."]}}